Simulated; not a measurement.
{"formula": "La2Ag2Ti3O10", "space_group": "I4/mmm", "property": "Seebeck coefficient against doping and temperature", "of": {"carriers": "holes"}, "method": {"name": "Boltzmann equation at a constant relaxation time, on r²SCAN's bands with spin–orbit coupling", "program": "The DFT code and BoltzTraP2 26.3.1", "known_error": "In our only tests with gaps over 1 eV in r²SCAN, on three oxides and TiCoSb, whose gaps reach 2.2 eV, it fell short of all 14 measured coefficients, typically by a third. Our checks add no k-points between the lines that a note describes, so a value can occasionally be off by several times what they show, above all where many bands cross near an edge, as in a supercell."}, "notes": ["Each mass is that of one parabolic band with as many holes and the same conductivity or Seebeck coefficient.", "The values without an axis are for grains of all orientations side by side.", "While one sign of carrier conducts, the coefficient depends on how the relaxation time changes with energy, and not on its length. The second set of values has scattering in proportion to the density of states, which in doped crystals missed measurements by more, nearly always falling short, and sometimes had the wrong sign.", "Doping only moves the Fermi level in the static crystal's bands, which is crude at 10²¹ per cm³. Phonon drag and polarons are left out, and whether the crystal can be so doped or so heated isn't calculated.", "The remaining notes are on the crystal's structure and ground state.", "r²SCAN puts Cu's and Ag's filled d levels too high, so such a compound's gap is typically 0.8 to 1.5 eV too narrow, and can close."], "caution": "Some of these results are doubtful; see the notes after them.", "structure": {"cell": {"a": 3.837, "c": 28.823}, "sites": [["Ag", "4e", 0, 0, 0.2869], ["La", "4e", 0, 0, 0.4253], ["Ti", "2a", 0, 0, 0], ["Ti", "4e", 0, 0, 0.1474], ["O", "4c", 0, 0.5, 0], ["O", "4e", 0, 0, 0.067], ["O", "4e", 0, 0, 0.2081], ["O", "8g", 0, 0.5, 0.1322]], "relaxed_in": "r²SCAN", "starting_structure": "a measured one from the Crystallography Open Database"}, "values": {"net_doping_per_cm3": [1e+18, 1e+19, 1e+20, 1e+21], "seebeck_coefficient_microvolt_per_K": {"300 K": [818, 620, 421, 225], "600 K": [871, 673, 474, 276], "900 K": [892, 694, 495, 296]}, "seebeck_coefficient_with_scattering_by_density_of_states_microvolt_per_K": {"300 K": [812, 614, 416, 224], "600 K": [888, 690, 491, 294], "900 K": [915, 717, 518, 319]}, "seebeck_coefficient_by_axis_microvolt_per_K": {"a": {"300 K": [818, 619, 421, 224], "600 K": [871, 673, 474, 275], "900 K": [893, 694, 496, 296]}, "c": {"300 K": [826, 628, 430, 243], "600 K": [875, 677, 478, 278], "900 K": [884, 686, 487, 286]}}, "conductivity_over_relaxation_time_1e18_per_ohm_m_s": {"300 K": [0.0067, 0.067, 0.67, 6.6], "600 K": [0.0063, 0.063, 0.63, 6.2], "900 K": [0.006, 0.06, 0.6, 5.9]}, "conductivity_over_relaxation_time_by_axis_1e18_per_ohm_m_s": {"a": {"300 K": [0.0097, 0.097, 0.96, 9.4], "600 K": [0.009, 0.09, 0.9, 8.9], "900 K": [0.0086, 0.086, 0.86, 8.5]}, "c": {"300 K": [0.00088, 0.0088, 0.088, 0.85], "600 K": [0.0009, 0.009, 0.09, 0.9], "900 K": [0.00084, 0.0084, 0.084, 0.84]}}, "fermi_level_below_the_valence_band_top_eV": {"300 K": [-0.19, -0.13, -0.07, 0.0], "600 K": [-0.42, -0.3, -0.18, -0.06], "900 K": [-0.66, -0.48, -0.3, -0.12]}, "conductivity_mass_in_electron_masses": {"300 K": [4.2, 4.2, 4.2, 4.3], "600 K": [4.5, 4.5, 4.5, 4.5], "900 K": [4.7, 4.7, 4.7, 4.7]}, "seebeck_mass_in_electron_masses": {"300 K": [12, 12, 12, 12], "600 K": [9.3, 9.3, 9.3, 9.0], "900 K": [7.3, 7.3, 7.3, 7.1]}, "highest_power_factor_over_relaxation_time_1e10_W_per_m_K2_s": {"300 K": 33, "600 K": 47, "900 K": 52}, "doping_at_that_power_factor_per_cm3": {"300 K": 1e+21, "600 K": 1e+21, "900 K": 1e+21}, "seebeck_coefficient_at_that_power_factor_microvolt_per_K": {"300 K": 225, "600 K": 276, "900 K": 296}, "gap_of_these_bands_eV": 2.13}, "ground_state": {"method": "r²SCAN", "program": "dft", "energy_above_hull_meV_per_atom": 38, "magnetic_order": "none"}, "notes_on_the_results": {"notes": ["The bands have a gap of 2.13 eV, against a gap of 2.17 eV without spin–orbit coupling. r²SCAN puts empty f bands too low and filled ones too high, so these results would be unreliable if the narrow f bands of La lay near a band edge, which this calculation doesn't tell.", "The sums count the calculated bands' states within 1.2 eV of the band edges, with BoltzTraP2's limit on the Fermi function's argument (fd._FD_XMAX) set to 60. For the second set, our script finds the mean squared velocity at each energy in bins of 0.005 meV, on up to eight randomly shifted k-meshes.", "BoltzTraP2 interpolated the bands from 549 k-points that symmetry leaves distinct, and misses further points near the edges by about 1 meV. The crystal's lattice planes lie up to 14.4 Å apart, so each k-point near a band edge was put on a line of 16 across the zone, at right angles to those planes. As a check, the sums were repeated with lines of half as many, and with a Fourier series that is smoother from one line to the next, each time with other random shifts. That changes the given tables of Seebeck coefficients and conductivities by 2% or less, with a coefficient's size taken as at least 86 μV/K and at most 500.", "The highest power factor is sought among the dopings of 10¹⁷ to 10²¹ per cm³ that give the coefficient the carriers' own sign, and leave the Fermi level within 0.5 eV of the gap. At 300, 600 and 900 K it is still rising at one of those limits."]}, "run_times": {"this_property": ["r²SCAN+SOC single point with band energies, 5 runs (17 atoms, 49 k-points): from 20 s (bands at 30 k-points) to 2.1 min (bands at 194 k-points) on 16 vCPUs, summing to 4.2 min.", "BoltzTraP2, band interpolation and Boltzmann transport, 3 runs (17 atoms, 19 bands): from 63 s (303 irreducible k-points) to 96 s (549 irreducible k-points) on 4 vCPUs (AMD EPYC), summing to 4.0 min.", "Together these used 84 vCPU-minutes."]}}